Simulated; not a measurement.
{"formula": "NaPr2(SO4)2F3", "space_group": "C2/c", "property": "electronic permittivity and Born charges", "method": {"name": "HSE06 perturbation theory, with the ions held, on the structure from r²SCAN", "program": "our DFT code", "known_error": "In our tests of HSE06 on 19 crystals without moments, the electronic permittivity was typically 2% from the measured one, and at worst 35% too low, but no tested crystal had 4f in the core."}, "notes": ["The indices and the reflectance, at normal incidence, hold well below the gap and above the vibrations, and the polarisability is by Clausius and Mossotti's relation. A single permittivity is a mean over directions, and the single index and the reflectance follow from the mean electronic permittivity. The principal indices are listed lowest first, and the birefringence is their spread.", "Tensors have x along a and y in the plane of a and b, and a Born tensor is that of the atom at its site's listed position, with a row for each direction of the field. An element's sites are numbered in the structure's order.", "The structure's stability wasn't tested in HSE06.", "The remaining notes are on the crystal's structure and ground state.", "Pr is calculated as trivalent, with its 4f electrons held in the core, so their moment and levels are left out. Its PAW file is pslibrary's, regenerated with an added f projector that was set by agreement with VASP.", "Pr's filled 4f level can really lie above the anions' bands, and narrow the gap greatly.", "The gap in r²SCAN is usually too narrow, unless a real 4f level lies inside it."], "values": {"electronic_permittivity": 2.67, "refractive_index": 1.63, "principal_refractive_indices": [1.615, 1.638, 1.649], "birefringence": 0.034, "reflectance_below_the_gap": 0.058, "electronic_polarisability_Å3_per_formula_unit": 17.2, "electronic_permittivity_tensor": [[2.62, 0, 0.03], [0, 2.68, 0], [0.03, 0, 2.71]], "born_charges_e": [{"site": "Na", "mean": 1.19, "tensor": [[1.27, 0, 0.06], [0, 1.13, 0], [0.08, 0, 1.17]]}, {"site": "Pr", "mean": 4.13, "tensor": [[4.1, -0.12, 0.09], [-0.11, 4.04, -0.09], [0.01, 0.23, 4.25]]}, {"site": "S", "mean": 3.7, "tensor": [[3.35, -0.07, 0.04], [-0.03, 3.93, 0.02], [0.17, 0.23, 3.83]]}, {"site": "O1", "mean": -1.57, "tensor": [[-1.21, 0.38, -0.11], [0.46, -2.34, 0.5], [-0.16, 0.57, -1.16]]}, {"site": "O2", "mean": -1.59, "tensor": [[-0.93, 0.18, -0.18], [0.17, -2.22, 0.76], [-0.19, 0.74, -1.61]]}, {"site": "O3", "mean": -1.66, "tensor": [[-1.38, 0.35, 0.34], [0.36, -1.34, -0.51], [0.25, -0.5, -2.26]]}, {"site": "O4", "mean": -1.58, "tensor": [[-2.27, 0.35, -0.04], [0.45, -1.1, -0.09], [0.03, -0.12, -1.37]]}, {"site": "F1", "mean": -1.3, "tensor": [[-1.29, 0, -0.57], [0, -1.17, 0], [-0.48, 0, -1.43]]}, {"site": "F2", "mean": -1.38, "tensor": [[-1.65, 0.22, 0.11], [0.18, -0.94, -0.18], [0.09, -0.19, -1.55]]}]}, "structure": {"cell": {"a": 15.656, "b": 6.93, "c": 8.241, "beta": 115.71}, "sites": [["Na", "4e", 0, 0.1223, 0.25], ["Pr", "8f", 0.1197, 0.4086, 0.962], ["S", "8f", 0.1786, 0.0853, 0.6619], ["O", "8f", 0.1197, 0.0901, 0.1139], ["O", "8f", 0.1308, 0.2357, 0.5263], ["O", "8f", 0.1943, 0.1504, 0.8451], ["O", "8f", 0.2249, 0.4527, 0.3208], ["F", "4e", 0, 0.7886, 0.25], ["F", "8f", 0.0446, 0.4436, 0.1602]], "relaxed_in": "r²SCAN", "starting_structure": "a calculated one from the Materials Project"}, "ground_state": {"method": "r²SCAN", "program": "our DFT code", "energy_above_hull_meV_per_atom": 0, "magnetic_order_without_4f_moments": "none"}, "run_times": {"this_property": ["Our DFT code, HSE06 single point (32 atoms, 9 k-points): 99 s on 16 vCPUs (Intel Xeon).", "Our DFT code, HSE06 DFPT permittivity and Born charges with their ground state (32 atoms, 9 k-points): 10 min on 16 vCPUs (Intel Xeon).", "Together these used 3.1 vCPU-hours."]}}